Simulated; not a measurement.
{"formula": "Bi4Ir6O19", "space_group": "I23", "property": "Bader charges", "method": {"name": "r²SCAN, with Bader's analysis of the density", "program": "our DFT code", "known_error": "In our tests on over 100 crystals, our DFT code's and VASP's mean charges of an element differed by 0.01 e in the median, and by about 0.3 e at most, in perchlorates, where our DFT code's match a calculation with all the electrons."}, "notes": ["Sites are numbered by element in the order of the structure's list, and are given only where an element's atoms differ by 0.05 e or more.", "A Bader charge is not an oxidation state: in a salt it's usually smaller, and in an alloy it also counts how the atoms share the space.", "Our own script averages the atoms' charges, and gives any maximum of the density on a bond between two like atoms of a non-metal or metalloid to those atoms.", "Electrons between the atoms, as in an electride, count as an atom's unless the density has a maximum there.", "The values leave out spin–orbit coupling.", "The remaining notes are on the crystal's structure and ground state.", "Without a U, r²SCAN can turn an insulating oxide or halide with moments into a metal.", "The magnetic orders were compared without spin–orbit coupling, which is strong on Ir, and can change which is lowest.", "r²SCAN can give a metal moments that are too large, or that the real one lacks, and can choose the wrong order."], "values": {"mean_charges_e": {"Bi": 2.04, "Ir": 1.86, "O": -1.02}, "charges_of_unlike_sites_e": {"O1": -1.21, "O2": -1.06, "O3": -0.98}, "mean_basin_volumes_Å3": {"Bi": 18.1, "Ir": 11.2, "O": 11.8}}, "structure": {"cell": {"a": 8.994}, "sites": [["Bi", "8c", 0.1531, 0.1531, 0.1531], ["Ir", "12e", 0.1488, 0.5, 0], ["O", "2a", 0, 0, 0], ["O", "12d", 0.3256, 0, 0], ["O", "24f", 0.0116, 0.2834, 0.6662]], "relaxed_in": "r²SCAN", "starting_structure": "a calculated one from the Alexandria database"}, "ground_state": {"method": "r²SCAN", "program": "our DFT code", "energy_above_hull_meV_per_atom": 99, "magnetic_order": "ferrimagnetic"}, "notes_on_the_results": {"notes": ["The remaining notes are on the crystal's structure and ground state.", "Spin–orbit coupling takes the ground state's density of states at the Fermi level from 0.21 to 0.29 per eV per atom."]}, "run_times": {"this_property": ["Our DFT code, r²SCAN single point with Bader charges (29 atoms, 256 k-points, spin-polarised): 1.7 min on 16 vCPUs (AMD EPYC)."]}}